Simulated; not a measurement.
{"formula": "NiRu2Pt2", "space_group": "I4/mmm", "property": "magnetic moments under pressure", "method": {"name": "r²SCAN, from cells of slightly less and more volume with the shape and atoms relaxed, at 0 K", "program": "dft", "known_error": "In our tests of r²SCAN on three strongly magnetic metals, the net moment's fall with pressure was within 12% of the measured one in two of them, but three times too small in YFe₂, and in 29 crystals whose d ln m/d ln V was 1 or more, another meta-GGA found no magnetic order in half, and typically differed by a factor of two in the rest."}, "notes": ["The values leave out spin–orbit coupling.", "The remaining notes are on the crystal's structure and ground state.", "r²SCAN can give a metal moments that are too large, or that the real one lacks, and can choose the wrong order."], "caution": "Some of these results are doubtful; see the notes after them.", "values": {"log_moment_slope_with_log_volume": 1.82, "hydrostatic_bulk_modulus_GPa": 270}, "structure": {"cell": {"a": 2.705, "c": 18.727}, "sites": [["Ni", "2a", 0, 0, 0], ["Ru", "4e", 0, 0, 0.2036], ["Pt", "4e", 0, 0, 0.4041]], "relaxed_in": "r²SCAN", "starting_structure": "a calculated one from the Alexandria database"}, "ground_state": {"method": "r²SCAN", "program": "dft", "energy_above_hull_meV_per_atom": 26, "magnetic_order": "ferromagnetic", "kind_of_order_is_decided_in_this_method": false}, "notes_on_the_results": {"notes": ["With 2% less and more volume (steps of 0.02 in ln V), and the shape and atoms relaxed, in the same magnetic order, the pressure changes by +5.69 and −5.10 GPa, which is a bulk modulus of 270 GPa. Each 1% of volume changes a by 0.31% and c by 0.39%.", "The integral of the spin density's size, which is 0.28 μB per atom, changes by −3.71% when squeezed and by +3.55% when stretched, so d ln m/d ln V is 1.82. The net moment changes by −0.040 and +0.040 μB per formula unit.", "Its elastic constants didn't settle whether the structure is mechanically stable, and these results are for it with its symmetry kept.", "The remaining notes are on the crystal's structure and ground state.", "The magnetic order is undecided, since the lowest states are too close to rank with confidence."]}, "run_times": {"this_property": ["r²SCAN relaxation in a fixed cell, 7 runs (5 atoms, 1,323 k-points, spin-polarised): from 11 s (1 step) to 20 s (3 steps) on 16 vCPUs (Intel Xeon), summing to 2.0 min."]}}